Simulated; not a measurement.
{"formula": "Ta2FeRh", "space_group": "P4/mmm", "property": "magnetic ground state among collinear orders", "method": {"name": "r²SCAN", "program": "dft", "known_error": "On metals of V to Ni other than oxides and halides in our tests, it told rightly whether a magnet has a net moment or is an antiferromagnet in 82 of 96, made strong magnets' net moments 14% too large on average, and gave moments to 13 of 22 that have no magnetic order. Its competing phases and elements may have used any of our builds. Put on one zero, their energies agreed within 0.13 meV per atom in nine of ten, but about one magnetic run in fifty ended in another state."}, "notes": ["The moments are spins alone, and a site's is that within a sphere whose radius is about 0.4 of its atom's shortest bond.", "The values with spin–orbit coupling rest on a further run, with no atom moved and the spins started along c. All the others leave it out.", "The polarisation is averaged over about 0.1 eV.", "Moments that are too large can reverse the polarisation's sign, as they do in iron.", "r²SCAN puts the magnetic metals Cr, Fe and Co too low in energy beside many of their compounds, so one that has been made can seem unstable, most of all where that element is among its competing phases.", "In our tests r²SCAN made most magnetic metals' net moments too large, a few by over half. A weak moment can be several times too large, and even a large one may not be real."], "caution": "Some of these results are doubtful; see the notes after them.", "values": {"magnetic_order": "ferrimagnetic", "kind_of_order_is_decided_in_this_method": false, "net_moment_μB_per_formula_unit": 0.24, "magnetisation_T": 0.046, "site_moments_μB": {"Ta": [0.14, -0.07], "Fe": [1.82, -1.82], "Rh": 0.14}, "spin_polarisation_at_fermi_level_percent": 9, "with_spin_orbit": {"sizes_of_spin_moments_μB": {"Fe": 1.84, "Rh": 0.19}, "net_spin_moment_μB_per_formula_unit": 0.32}, "without_it_on_the_same_k_points": {"sizes_of_spin_moments_μB": {"Fe": 1.83, "Rh": 0.2}, "net_spin_moment_μB_per_formula_unit": 0.32}, "list_of_orders": [{"order": "spins opposed in half of the Fe–Fe pairs at 2.99 Å, all at 4.22 Å and all at 6.78 Å", "energy_meV_per_magnetic_atom": -12.2}, {"order": "the ground state's order (spins opposed in none of the Fe–Fe pairs at 2.99 Å, none at 4.22 Å and all at 6.78 Å)", "energy_meV_per_magnetic_atom": -11.9}, {"order": "parallel spins", "energy_meV_per_magnetic_atom": 0}, {"order": "spins opposed in half of the Fe–Fe pairs at 2.99 Å, all at 4.22 Å and none at 6.78 Å", "energy_meV_per_magnetic_atom": 9.6}, {"order": "spins opposed in all of the Fe–Fe pairs at 2.99 Å, none at 4.22 Å and all at 6.78 Å", "energy_meV_per_magnetic_atom": 13.6}]}, "structure": {"cell": {"a": 2.993, "c": 6.747}, "sites": [["Ta", "2g", 0, 0, 0.2339], ["Fe", "1c", 0.5, 0.5, 0], ["Rh", "1d", 0.5, 0.5, 0.5]], "relaxed_in": "r²SCAN", "starting_structure": "a calculated one from the Alexandria database"}, "ground_state": {"method": "r²SCAN", "program": "dft", "energy_above_hull_meV_per_atom": 105}, "notes_on_the_results": {"notes": ["Another order lies about as low in the rougher runs, and the net moment is small, so the kind of order isn't decided.", "By their coarse meshes of k-points, the list's energies can be several meV off.", "Spins are parallel out to 6.69 Å, and opposed in all of the Fe–Fe pairs at 6.75 Å and in all at 7.38 Å.", "This is the lowest state found from 12 collinear starts. The list's distances and energies, per Fe, are from rougher runs with fewer k-points, on the structure relaxed from parallel spins. With the two compared states relaxed and with the full k-points, this state lies 22 meV per Fe below parallel spins. The order that is lowest in the list has no final run to set against this one, so the pattern of the opposed spins is in doubt. The list leaves out further states, from +42 up."]}}